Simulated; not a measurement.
{"material": "amorphous Si₆₇B₁₉Al₈Ca₆ oxide", "nominal_atomic_percent": {"Al": 2.85, "B": 6.77, "Ca": 2.14, "O": 64.35, "Si": 23.89}, "how_its_cells_were_made": "The learned potential PET-MAD-S 1.6 cooled 6 melts of about 100 atoms (starting temperature 4000 to 4400 K) at 110 to 120 K/ps, with its pressure corrected to DFT's, to 45% of their starting temperature, and then to 300 K in a few ps. VASP, in r²SCAN+rVV10 without spin, then relaxed each glass's atoms and volume at 0 K. Springs kept the hot anions from pairing. So fast a quench leaves more disorder than a real glass has, and the composition may really crystallise or unmix.", "cell": "Number 2 of 6. One cell's values scatter about the glass's.", "atoms_in_the_cell": {"Al": 3, "B": 7, "Ca": 2, "O": 65, "Si": 24}, "structure": {"method": "A learned potential's quench, last relaxed in r²SCAN+rVV10 by our DFT code.", "cubic_cell_side_angstrom": 11.287, "positions_angstrom": {"Al": [[9.33, 9.43, 0.11], [0.26, 0.12, 0.52], [6.93, 8.36, 2.19]], "B": [[10.33, 9.4, 4.88], [9.2, 0.95, 10.47], [2.49, 8.4, 3.51], [5.61, 9.77, 10.72], [4.16, 1.23, 1.16], [2.67, 4.59, 2.14], [5.22, 10.58, 1.72]], "Ca": [[1.76, 0.29, 4.19], [4.78, 9.92, 4.66]], "O": [[5.95, 10.13, 9.45], [9.53, 2.26, 10.25], [8.35, 0.38, 9.55], [9.72, 0.1, 0.16], [7.67, 2.18, 7.7], [9.39, 8.76, 5.62], [7.89, 8.94, 0.88], [9.65, 1.93, 3.08], [4.83, 0.61, 7.86], [11.04, 4.43, 10.0], [6.3, 3.51, 10.46], [7.32, 4.33, 6.09], [2.15, 3.37, 10.09], [2.65, 9.56, 4.18], [3.11, 5.35, 5.57], [3.47, 6.8, 10.11], [1.12, 8.06, 9.47], [3.79, 0.57, 5.36], [5.17, 5.47, 3.92], [3.1, 2.36, 7.24], [1.62, 3.13, 5.27], [0.52, 5.53, 5.49], [0.34, 10.05, 7.94], [5.13, 2.15, 1.18], [0.92, 1.0, 6.54], [5.46, 7.43, 8.54], [10.07, 3.64, 5.2], [8.34, 3.91, 3.23], [9.95, 9.14, 9.78], [7.92, 2.01, 5.13], [6.2, 4.44, 1.67], [4.24, 0.19, 2.11], [3.1, 1.33, 0.33], [7.17, 5.24, 8.42], [0.6, 1.8, 0.33], [5.02, 9.48, 7.01], [7.61, 6.96, 6.32], [7.56, 8.08, 3.83], [11.05, 10.48, 5.39], [0.88, 10.51, 10.47], [5.17, 8.52, 10.98], [0.71, 10.82, 2.16], [5.49, 2.46, 6.14], [3.35, 7.35, 3.78], [1.69, 5.61, 8.66], [7.73, 2.4, 1.11], [8.54, 4.79, 10.54], [5.86, 7.03, 1.91], [6.09, 6.06, 10.6], [3.75, 5.3, 1.74], [2.23, 3.52, 1.44], [5.74, 9.7, 2.59], [10.61, 9.0, 3.63], [1.55, 8.24, 2.53], [3.01, 7.74, 7.7], [5.59, 10.73, 0.4], [0.74, 3.34, 7.83], [9.72, 0.55, 7.28], [10.7, 8.9, 1.04], [10.01, 3.75, 1.08], [4.87, 7.27, 5.87], [9.45, 6.27, 4.63], [1.95, 4.87, 3.29], [7.22, 10.91, 7.32], [9.54, 5.37, 7.07]], "Si": [[2.0, 2.53, 0.19], [1.11, 4.2, 9.17], [2.28, 7.07, 9.01], [5.05, 7.18, 10.1], [7.05, 2.75, 6.3], [7.9, 5.52, 7.03], [9.79, 3.78, 10.76], [4.12, 6.34, 4.77], [5.27, 5.61, 2.28], [5.76, 10.6, 7.96], [8.46, 7.53, 5.02], [0.27, 9.23, 2.32], [1.78, 4.72, 4.87], [4.28, 1.47, 6.59], [11.11, 11.12, 6.89], [1.57, 2.48, 6.77], [8.94, 3.0, 2.01], [7.03, 4.9, 9.99], [0.22, 9.43, 9.48], [6.31, 3.13, 0.76], [4.57, 7.92, 7.31], [8.27, 0.7, 7.97], [10.23, 5.22, 5.59], [9.0, 2.86, 4.3]]}}, "density": {"method": "The volume that VASP's r²SCAN+rVV10 gave after the learned potential's quench.", "known_error": "It was 4% from the measured density (root mean square) in 45 oxide glasses and dense films.", "g_per_cm3": 2.25}, "thermal_conductivity": {"method": "Calculated by the harmonic theory of Allen and Feldman, in r²SCAN+rVV10 without spin, by our plane-wave PAW DFT code. That relaxed the cell's atoms again at its volume, to 0.003 eV/Å, and found its force constants by perturbation theory, at 500 eV and Γ. They were interpolated to 4×4×4 wavevectors, with the long-ranged forces of the Born charges. A mode's diffusivity sums its couplings to the others by the heat flux, and we gave that sum's delta function a Gaussian's standard deviation of 1.5 meV, which is four spacings of the lower half of the modes. The modes have Bose–Einstein statistics, and the structure is frozen at every temperature. Anharmonicity, the long free paths of sound waves, any electrons' heat and a film's interfaces are left out.", "known_error": "It usually reads low, and it failed its check on films. For about 55 bulk oxide glasses at room temperature, it gave a median 0.8 of the measured value, and 0.65 to 1.1 for eight in ten. About a quarter of those were measured as diffusivities, which we multiplied by our own heat capacities. For 19 oxide and nitride films the median was 0.8 too, but that range was 0.5 to 1.6, and it predicted the changes between one laboratory's films no better than assuming none. In–Zn and In–Ga–Zn oxides read 0.45 to 0.75, and no oxide of Hf or Zr could be checked. Other temperatures are nearly unchecked, and the cold values can be much lower still, as Si₃N₄'s was at 100 K.", "at_300_k_w_per_m_k": 0.858, "along_x_y_and_z_at_300_k_w_per_m_k": [0.862, 0.843, 0.867], "by_temperature_w_per_m_k": {"100 K": 0.428, "150 K": 0.593, "200 K": 0.71, "250 K": 0.794, "300 K": 0.858, "400 K": 0.945, "500 K": 0.999, "600 K": 1.04}}, "dielectric_response": {"method": "Perturbation theory in r²SCAN+rVV10 by our DFT code, on a shifted 2×2×2 mesh, with the ions' part from the harmonic modes at Γ. One soft mode can dominate that part in a cell.", "known_error": "These weren't themselves checked against measurements. In 356 oxide cells both constants were a median 2% above those of a method in VASP, whose static constant erred by about 25% against measured oxides. That one was 1.6 to 1.8 times too high for five of nine films with much La or Zr, and only 0.4 to 0.6 of the four highest measured constants, those of Nb₂O₅, SrTa₂O₆, LaLuO₃ and a bismuth borate.", "electronic_dielectric_constant": 2.22, "static_dielectric_constant": 4.39, "mean_born_charges_e": {"Al": 2.66, "B": 2.23, "Ca": 2.31, "O": -1.61, "Si": 3.19}}, "run_times": ["r²SCAN+rVV10 relaxation, perturbation theory with a field and Allen–Feldman sums in our DFT code (101 atoms): 480 s on 16 vCPUs (AMD EPYC)."]}